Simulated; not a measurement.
{"formula": "P2N7H12Cl", "space_group": "P-1", "property": "refractive index and optical absorption", "method": {"name": "r²SCAN+rVV10 by independent particles, moved to HSE06's gap, without excitons, local fields, phonons or spin–orbit coupling", "program": "dft", "known_error": "In our tests on three crystals of molecules or rare-gas atoms the refractive index was 6 to 9% too high, partly because their relaxed cells are denser than the measured ones."}, "notes": ["The onsets rest on HSE06's gap, which is too narrow in such crystals, and leave out excitons, which lower a real edge and so take back much of that error, or reverse it. In our two tests, that gap lay 0.3 and 0.4 eV above the measured edge of absorption.", "The remaining notes are on the crystal's structure and ground state.", "In a crystal of molecules, the gap in r²SCAN+rVV10 was typically 35 to 45% narrower than by G₀W₀ in our tests."], "values": {"refractive_index_at_long_wavelengths": 1.65, "electronic_permittivity": 2.71, "refractive_index_at_589_nm": 1.66, "refractive_index_at_589_nm_by_polarisation": {"at 39° from b": 1.63, "at 25° from c": 1.66, "at 56° from b": 1.7}, "birefringence_at_long_wavelengths": 0.059, "birefringence_at_589_nm": 0.061, "abbe_number": 58, "onset_of_direct_absorption_at_1_per_μm_eV": 7.07, "onset_above_band_gap_eV": 0.71, "onset_of_direct_absorption_at_10_per_μm_eV": 7.76, "direct_absorption_at_589_nm_per_μm": 0, "efficiency_of_an_ideal_solar_cell_0.5_μm_thick_by_direct_absorption_percent": 0.0}, "structure": {"cell": {"a": 5.701, "b": 7.242, "c": 10.719, "alpha": 108.41, "beta": 103.99, "gamma": 90.6}, "sites": [["P", "2i", 0.0958, 0.3519, 0.1934], ["P", "2i", 0.2794, 0.6948, 0.4333], ["N", "2i", 0.1378, 0.4848, 0.3491], ["N", "2i", 0.1612, 0.1263, 0.1595], ["N", "2i", 0.177, 0.851, 0.3565], ["N", "2i", 0.198, 0.6784, 0.8695], ["N", "2i", 0.2596, 0.7284, 0.5879], ["N", "2i", 0.271, 0.4443, 0.1232], ["N", "2i", 0.4261, 0.2621, 0.5452], ["H", "2i", 0.0033, 0.1613, 0.6908], ["H", "2i", 0.0371, 0.0255, 0.1598], ["H", "2i", 0.121, 0.652, 0.6005], ["H", "2i", 0.2534, 0.9915, 0.4021], ["H", "2i", 0.2772, 0.7721, 0.9638], ["H", "2i", 0.2737, 0.3675, 0.0257], ["H", "2i", 0.3025, 0.5717, 0.8355], ["H", "2i", 0.309, 0.8627, 0.66], ["H", "2i", 0.2921, 0.5914, 0.145], ["H", "2i", 0.3341, 0.0895, 0.172], ["H", "2i", 0.3183, 0.3382, 0.4924], ["H", "2i", 0.377, 0.2576, 0.6296], ["Cl", "2i", 0.3631, 0.1601, 0.8302]], "relaxed_in": "r²SCAN+rVV10", "starting_structure": "a calculated one from the Materials Project"}, "ground_state": {"method": "r²SCAN+rVV10", "program": "dft", "energy_above_hull_meV_per_atom": 11, "magnetic_order": "none"}, "notes_on_the_results": {"notes": ["Every transition is moved up by 1.08 eV, which makes the least direct gap 6.36 eV, as in HSE06. That is also its band gap.", "The transition across r²SCAN+rVV10's least direct gap, at Γ, is forbidden or nearly so: its Kane energy 2|p|²/m is under 0.01 eV. The first transition at that point whose mean Kane energy is 1 eV or more lies 0.78 eV higher.", "Direct absorption that is under 1 per μm, but can still matter in a thick piece, begins at the least direct gap of 6.36 eV.", "Some polarisation reaches 1 per μm at 6.71 eV, and at 7.31 eV all of them do, a spread of 0.60 eV. The first polarisation lies at 38° from b and the last at 40° from a, 89° apart.", "Up to 13 eV, the mean ε₂, smoothed by 0.1 eV, has a peak of 3.7 at 9.6 eV."]}, "run_times": {"this_property": ["HSE06 single point with band energies (44 atoms, 16 k-points, bands at 4 k-points): 25 s on 16 vCPUs (AMD EPYC).", "r²SCAN+rVV10 single point with independent-particle optics (44 atoms, 48 k-points, 166 bands, k·p interpolation between the k-points): 33 s on 16 vCPUs (AMD EPYC).", "r²SCAN+rVV10 single point with independent-particle optics (44 atoms, 48 k-points, 1 k-point for the optics, 70 empty bands): 19 s on 16 vCPUs (AMD EPYC).", "Together these used 21 vCPU-minutes."]}}